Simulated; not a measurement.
{"formula": "PmBr2F", "space_group": "R3m", "property": "relaxed structure and formation energy", "method": {"name": "r²SCAN+rVV10", "program": "our DFT code", "known_error": "On layered crystals in our tests, it missed measured formation enthalpies by 0.08 eV per atom and volumes by 1.9% on average. Its competing phases and elements may have used any of our builds. Put on one zero, their energies agreed within 0.13 meV per atom in nine of ten, but about one magnetic run in fifty ended in another state."}, "notes": ["A learned potential took the relaxation's first steps, and DFT finished it. No distortion of lower symmetry was looked for, except any that an order of spins or orbitals brings, so the crystal may be unstable against one.", "The hull is built from a list of measured and predicted phases of these elements, in the same method. Most of those were relaxed by a learned potential and then loosely by DFT, which in a few left the potential's cell as it was.", "The density takes Pm's mass number as 145.", "A label such as Br1 counts that element's sites, in the structure's order.", "The formation energy is relative to double hcp Pm, solid Br₂ and F₂ molecules.", "Pm is calculated as trivalent, with its 4f electrons held in the core, so their moment and levels are left out. Its PAW file is pslibrary's, regenerated with an added f projector that was set by agreement with VASP.", "Holding 4f in the core leaves false steps in formation energy from one lanthanide to the next. The energy above the hull mostly cancels these steps. A frozen 4f shell overstates the lanthanides' contraction. In our r²SCAN tests against measured cells, insulators' volumes were typically 2% too large with Pr or Nd and 1 to 2% too small with Dy to Tm, against 0.5% too large with Y, La or Lu.", "Promethium has no stable isotope, so this crystal is radioactive.", "The gap in r²SCAN+rVV10 is usually too narrow, but the 4f levels that are left out, above all Pr's and Tb's, can really lie inside a wide gap, and make the real one narrower still."], "values": {"formation_energy_eV_per_atom": -2.975, "energy_above_hull_meV_per_atom": 0, "band_gap_eV": 4.09, "gap_is_direct": false, "least_direct_gap_eV": 4.23, "density_g_per_cm3": 5.34, "volume_Å3_per_atom": 25.17, "magnetic_order_without_4f_moments": "none", "dimensions_of_bonding": 2, "is_polar": true, "nearest_neighbours_Å": {"Pm–F": 2.35, "Pm–Br": 3.05}, "neighbours": {"Pm": "3 F at 2.35 Å and 6 Br at 3.05 Å", "Br1": "3 Pm at 3.05 Å", "Br2": "3 Pm at 3.05 Å", "F": "3 Pm at 2.35 Å"}, "lowest_mixture_of_other_formulas": [{"formula": "PmBr3", "space_group": "Cmcm", "share_of_atoms": 0.667, "formation_energy_eV_per_atom": -2.172, "structure_is_by_analogy": true}, {"formula": "PmF3", "space_group": "P-3c1", "share_of_atoms": 0.333, "formation_energy_eV_per_atom": -4.53, "structure_is_by_analogy": true}], "energy_above_that_mixture_meV_per_atom": -17}, "structure": {"cell": {"a": 4.073, "c": 21.024}, "sites": [["Pm", "3a", 0, 0, 0], ["Br", "3a", 0, 0, 0.2408], ["Br", "3a", 0, 0, 0.4259], ["F", "3a", 0, 0, 0.6666]], "relaxed_in": "r²SCAN+rVV10", "before_relaxation": {"source": "a calculated one from the Alexandria database", "space_group": "Cm", "cell": {"a": 7.133, "b": 4.117, "c": 8.048, "beta": 106.33}, "sites": [["Pm", "2a", 0, 0, 0], ["Br", "2a", 0.2531, 0, 0.7467], ["Br", "2a", 0.4138, 0, 0.2533], ["F", "2a", 0.6667, 0, 1]]}}, "notes_on_the_results": {"notes": ["The crystal's relaxation began in space group Cm with 4 atoms in the primitive cell, and ended within 0.03 Å of the higher symmetry of space group R3m.", "Through its 6 Br and 3 F, Pm shares faces with 6 Pm.", "The strongest bonds, judged by their lengths, form layers, and the shortest contact between those is Br–Br at 3.90 Å.", "No other structure of this formula was found to lie lower.", "No moments survive from a start with parallel spins.", "The band gap is indirect, from Γ to the zone-boundary point k = (0, 0, 1.5). The least direct gap lies at Γ. Here k is in the reciprocal axes of the conventional cell."]}, "run_times": {"relaxation_and_ground_state": ["The learned potential PET-OMat, first guess at the structure, which DFT may not use (4 atoms): 9 s on 4 vCPUs (AMD EPYC).", "Our DFT code, r²SCAN+rVV10 single point (4 atoms, 100 k-points, spin-polarised): 16 s on 4 vCPUs (Intel Xeon).", "Our DFT code, r²SCAN+rVV10 relaxation, 2 runs (4 atoms, 100 k-points): 9 s (2 steps) and 16 s (7 steps) on 4 vCPUs (Intel Xeon).", "Our DFT code, r²SCAN+rVV10 relaxation (4 atoms, 405 k-points, 2 steps): 8 s on 16 vCPUs (Intel Xeon).", "Our DFT code, r²SCAN+rVV10 single point with band energies, 3 runs (4 atoms, 100 k-points): from 8 s (bands at 11 k-points) to 22 s (bands at 161 k-points) on 4 vCPUs (Intel Xeon), summing to 42 s.", "Together these used 8.3 vCPU-minutes."]}}